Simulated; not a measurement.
{"property": "core-level binding energies and their shifts (XPS)", "surface": "amorphous InGaZnO₄ with 6.9 OH per nm²", "species": "What this step leaves on the surface.", "step": "First ligand exchange, on amorphous InGaZnO₄ with 6.9 OH per nm²: SiH₃(NiPr₂) binds at O–H and loses NiPr₂ as HNiPr₂", "equation": "O–H* + SiH₃(NiPr₂) → O–SiH₃* + HNiPr₂", "notation": "A star marks what is bound to the surface. NiPr₂ is diisopropylamido.", "molecules": ["SiH₃(NiPr₂), (diisopropylamino)silane (DIPAS)", "HNiPr₂, diisopropylamine"], "structure_from": "r²SCAN+rVV10 in our DFT code relaxed it, after a search with a learned potential. In that functional the step's energy is -0.92 eV, where a negative one is downhill. That doesn't show that the step occurs, and the product may have lower forms.", "series": ["Core levels after a step on several surfaces: SiH₃(NiPr₂) binds at X–H and loses NiPr₂ as HNiPr₂, changing the surface"], "slab": "The slab was cut from a glass that the learned potential PET-MAD-S 1.6 quenched from the melt, and that r²SCAN+rVV10 relaxed to zero stress. Its lower part is held, and carries three split water molecules. That potential placed the water, and annealed the slab, and r²SCAN+rVV10 then chose among several forms. Here its cell has 55 O, 12 Zn, 12 In, 12 Ga, 16 H and Si in all, on 1.16 nm², which makes 0.86 of the added species per nm². This is one patch of 1.2 nm² of one glass, whose sites differ from each other and from other patches'. The clean face is metastable, as a rearranged form of a slab of 105 atoms lies about 0.4 eV lower in r²SCAN+rVV10.", "definition": "A binding energy is the energy that takes one electron out of that atom's core shell, with the other electrons relaxed and the nuclei held, as in the main line of an X-ray photoelectron spectrum (XPS). It counts from the clean face's vacuum level, with the substrate's own lines held where they are on the clean face, as spectra are aligned in practice. A measured spectrum counts from the sample's Fermi level, and so lies several eV lower, so it's the distances between the lines here, the substrate's included, that compare with one. A shift is this line less the other, so that a positive one is a higher binding energy. Its initial-state part is the change in the depth of the shell's Kohn–Sham level without a hole, and its final-state part is the rest, which is negative where the hole is better screened. Satellites, multiplets and vibrations are left out.", "method": "Plane-wave PAW DFT in VASP 6.6.1, in r²SCAN, HSE06 and PBEsol, all on that one structure, with a cutoff of 450 eV, real-space projectors, Gaussian smearing of 0.05 eV, the Γ point, and the Coulomb kernel cut off across the vacuum. The PAW files are O, Zn, In_d, Ga_d, H and Si_GW. Each energy is the difference of two self-consistent total energies, with and without the hole (ΔSCF). The hole is spherical and has no spin, and the rest of the core is frozen. The runs have no spin. The electron leaves the slab. Our own classical correction turns the thin slab, with a hole in every cell, into a thick solid with one hole. It treats the hole as a charge in a layered dielectric (after Komsa and Pasquarello, Phys. Rev. Lett. 110, 095505, 2013), whose permittivity is the slab's own answer to a field in r²SCAN. With a hole the bands' fillings are held, with few or no empty bands, so VASP's warnings of too few bands and of their order are expected. The energy is minimised until a step gains under 3 meV, or for at most 16 steps (twice, if those still gain over 30), in PBEsol from the ground state's orbitals, and then in each other functional from the last one's. That aims at the state which grows out of the ground state, though where the hole pulls an empty level down, electrons can drift into it. Charges are Bader's, from critic2, and count the hole's own. They're only a rough guide to a shift, since a hole makes its atom's basin swell, and the border between two atoms of one element moves easily. So a species' gain of Bader electrons overstates what the hole draws from the slab, most of all where its atom is bonded to the surface. A bond here is a distance within about 0.4 Å of the sum of two covalent radii. For H that is 0.3 Å, so a line's fragment may be named without an H that bridges to the surface.", "scale": "The calculation gives only differences, so each functional is made to match one measured line of each element, which no shift depends on: Si 2p3/2 at 107.1 eV in SiH4 gas (our estimate from the 107.3 eV that Ozaki et al., 2016 give for Si 2p, which we take for the doublet's centre); O 1s at 539.9 eV in H2O gas (as given by Ozaki et al., 2016); Ga 2p3/2 at 1116.4 eV from the Fermi level in gallium (as given by the X-Ray Data Booklet), with HSE06 made to match r²SCAN on GaMe3 gas instead; In 3d5/2 at 443.9 eV from the Fermi level in indium (as given by the X-Ray Data Booklet), with HSE06 made to match r²SCAN on InMe3 gas instead; Zn 2p3/2 at 1021.8 eV from the Fermi level in zinc (as given by the X-Ray Data Booklet), with HSE06 made to match r²SCAN on ZnMe2 gas instead. ", "known_errors": "Our lab check was on OH, water and small molecules on oxides, half of them on TiO₂. r²SCAN missed 14 measured shifts between two lines of one element in one sample by 0.30 eV on average, or 11% of their mean size (HSE06 by 0.31 eV and PBEsol by 0.29 eV), and by 1.1 at most, and had the right sign in 14 of the 14 of 0.2 eV or more. It missed 4 distances between lines of unlike elements by 0.34 eV on average, or 0.16% (HSE06 by 0.26 eV and PBEsol by 0.53 eV), and by 0.5 at most. That met our own marks. It had no case like this one, with such a species on this sort of substrate, so these values' errors may be larger. The scale of Ga, In and Zn is set in a metallic crystal, and carries over to other materials less well. On such scales r²SCAN's binding energies of gases were off from measurements by -0.1 to +0.1 eV for Sn, -1.2 to -0.3 eV for Ti, -1.1 to -0.3 eV for Cr, +0.3 to +0.4 eV for Fe and +0.2 to +0.9 eV for Co (at most 0.3%), and no other element was tested. A distance between such a line and another element's has that error too, and shifts between like compounds should be surer. On the molecules by which we chose the PAW files, r²SCAN's shifts differed on average from those of all-electron PySCF, whose whole core relaxes, by 0.18 eV for Si (7%; 6 molecules; 0.11 eV in the final-state part alone), 0.03 eV for O (2%; 8 molecules; 0.05 eV in the final-state part alone), 0.04 eV for Ga (2%; 4 molecules; 0.29 eV in the final-state part alone), 0.04 eV for In (2%; 3 molecules; 0.08 eV in the final-state part alone) and 0.14 eV for Zn (6%; 3 molecules; 0.29 eV in the final-state part alone). In tests on a few insulators and semiconductors, a line moved by 0.03 eV on average and 0.16 at most with the holes twice as far apart, at the same coverage (21 holes, in PBEsol); by 0.03 eV on average and 0.10 at most with a thicker slab (9 holes, in PBEsol); by 0.01 eV on average and 0.08 at most with a finer k-mesh (15 holes, in PBEsol); by 0.03 eV on average and 0.13 at most with a cutoff of 600 eV and exact projectors (9 holes, in r²SCAN). Between our thin slabs of one compound, the distance of the substrate's own lines from each other varies by up to about 0.4 eV (0.7 in SrTiO₃). No shift of a surface species from a free molecule was checked against measurements, and such a one also has the error of the face's vacuum level. The lines are for this coverage, and include the field of the species in the other cells. In three PBEsol tests outside metals, a quarter of the coverage moved a line by 0.14 to 0.37 eV, or 14 to 27% of the species' change to the vacuum level. A line also depends on its structure: bonds 0.02 Å shorter moved one molecule's Hf 4f by 0.22 eV.", "substrate": {"about": "Its own lines are of a hole on one atom near the clean slab's middle, which is only 5 Å under its outermost atoms, moved by their initial-state shifts to the mean of that element's atoms there.", "binding_energy_eV": {"In 3d5/2": {"r²SCAN": 448.97, "HSE06": 449.05, "PBEsol": 448.82}, "Ga 2p3/2": {"r²SCAN": 1121.72, "HSE06": 1121.84, "PBEsol": 1121.49}, "Zn 2p3/2": {"r²SCAN": 1025.85, "HSE06": 1025.97, "PBEsol": 1025.75}, "O 1s": {"r²SCAN": 534.55, "HSE06": 534.54, "PBEsol": 534.64}}, "standard_deviation_of_those_atoms'_levels_in_r²SCAN_eV": {"In": 0.35, "Ga": 0.36, "Zn": 0.21, "O": 0.43}, "electronic_permittivity_in_the_slab's_middle_in_r²SCAN": 4.0, "change_of_the_vacuum_level_from_the_clean_face's_in_r²SCAN_eV": 0.04}, "lines": [{"line": "Si 2p3/2", "atom": "Si1", "which_is": "Si in SiH3, bonded to 3 H, and to O of the surface", "atoms_like_it_with_itself": 1, "bond_lengths_ang": {"H": [1.48, 1.49, 1.5], "surface O": [1.62]}, "height_over_the_clean_face's_outermost_heavy_atom_ang": 0.2, "binding_energy_eV": {"r²SCAN": 106.03, "HSE06": 106.1, "PBEsol": 105.9}, "shifts": [{"from": "free SiH3(NiPr2)'s Si bonded to 3 H and N", "eV": {"r²SCAN": -0.38, "HSE06": -0.34, "PBEsol": -0.48}, "initial-state_part_in_r²SCAN_eV": 0.41, "final-state_part_in_r²SCAN_eV": -0.79}], "in_r²SCAN": {"bader_charge_without_and_with_the_hole_e": [2.79, 2.19], "species'_gain_of_bader_electrons_with_the_hole": 0.3, "correction_for_the_hole's_images_already_included_eV": 2.89}}, {"line": "O 1s", "atom": "O2", "which_is": "surface O bonded to Ga, and to Si of the species", "atoms_like_it_with_itself": 1, "bond_lengths_ang": {"Ga": [1.79], "species Si": [1.62]}, "height_over_the_clean_face's_outermost_heavy_atom_ang": 0.1, "binding_energy_eV": {"r²SCAN": 536.08, "HSE06": 536.08, "PBEsol": 536.1}, "shifts": [{"from": "the substrate's own line", "eV": {"r²SCAN": 1.54, "HSE06": 1.54, "PBEsol": 1.45}, "initial-state_part_in_r²SCAN_eV": 0.25, "final-state_part_in_r²SCAN_eV": 1.29}], "in_r²SCAN": {"bader_charge_without_and_with_the_hole_e": [-1.48, -0.83], "correction_for_the_hole's_images_already_included_eV": 2.84}}], "agreement_of_the_functionals": {"shifts_whose_sign_they_agree_on": 2, "shifts_whose_sign_they_disagree_on": 0, "their_mean_span": "0.11 eV, or 12% of the shifts' mean size"}, "clean_face's_top_atoms'_binding_energies_in_r²SCAN_eV": ["O bonded to H, Ga and In, 2.7 Å deep: 535.99", "O bonded to H, Ga and In, 0.3 Å deep: 537.20", "O bonded to H and Ga, 0.0 Å deep: 536.09", "O bonded to H and Ga, 0.4 Å deep: 536.46", "O bonded to H and 2 Zn, 1.8 Å deep: 536.45", "O bonded to H, In and Zn, 0.5 Å deep: 535.83"], "structure": {"about": "In Å, with z along the outward normal. The atoms with lines are numbered, and the rest of the species and the slab's nearest atoms follow.", "cell_ang": [[10.829, 0.0, 0.0], [0.318, 10.751, 0.0], [0.0, 0.0, 23.0]], "atoms": ["Si1 0.00 0.00 0.00", "O2 1.61 -0.18 -0.03", "H -0.62 -1.32 0.35", "H -0.56 0.38 -1.33", "H -0.45 0.96 1.03", "Ga 2.91 0.34 -1.13", "H -1.75 -2.25 -0.73", "O -1.96 -2.90 -1.42", "H -2.12 2.80 -1.15", "O 3.54 -1.05 -2.20", "O 0.13 3.37 -0.78", "O 2.70 1.97 -1.96", "O 0.42 2.45 -3.50", "O -2.67 2.67 -1.94", "Zn -1.49 2.59 -3.52", "O 4.72 0.65 -0.72", "O -1.33 -1.42 -4.03", "H -3.72 1.26 -2.39", "Ga 1.36 3.22 -2.10", "Ga -0.85 -2.79 -2.93"]}, "run_times": ["the ground state of a slab in VASP, in PBEsol and then r²SCAN and then HSE06, with its answer to a field (108 atoms): 2,541 s on 16 vCPUs (Intel Xeon).", "a core hole of a slab in VASP, in PBEsol and then r²SCAN and then HSE06, 2 runs (108 atoms): 1,027 to 1,030 s each on 16 vCPUs (AMD EPYC)."]}